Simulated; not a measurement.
{"formula": "Y2Rh4ZnGa3", "space_group": "P-4m2", "property": "electric field gradients and quadrupole couplings", "method": {"name": "r²SCAN", "program": "dft", "known_error": "In our tests on 74 crystals, 83 quadrupole couplings of various elements lay typically 10% from the measured ones, and within 25% four times in five, though small ones can be far off."}, "notes": ["The gradients are for atoms at rest. Vzz is the tensor's principal value of largest size. A coupling is the size of eQVzz/h, for the isotope's tabulated quadrupole moment Q (Stone, IAEA, INDC(NDS)-0833, 2021). A site's number counts its element's sites in the structure's order."], "caution": "Some of these results are doubtful; see the notes after them.", "values": {"sites": {"Y": {"Vzz_1e21_V_per_m2": -0.57, "asymmetry": 0.97}, "Rh1": {"Vzz_1e21_V_per_m2": 9.16, "asymmetry": 0.0}, "Rh2": {"Vzz_1e21_V_per_m2": 9.39, "asymmetry": 0.0}, "Rh3": {"Vzz_1e21_V_per_m2": -2.86, "asymmetry": 0.25}, "Zn": {"Vzz_1e21_V_per_m2": 0.31, "asymmetry": 0.0, "isotope": "67Zn", "quadrupole_coupling_size_MHz": 0.911, "highest_NQR_line_MHz": 0.273}, "Ga1": {"Vzz_1e21_V_per_m2": -0.99, "asymmetry": 0.0, "Vzz_axis": "along c", "isotope": "69Ga", "quadrupole_coupling_size_MHz": 4.1, "highest_NQR_line_MHz": 2.05}, "Ga2": {"Vzz_1e21_V_per_m2": -3.11, "asymmetry": 0.07, "Vzz_axis": "along c (towards a neighbouring Rh)", "isotope": "69Ga", "quadrupole_coupling_size_MHz": 12.9, "highest_NQR_line_MHz": 6.44}}}, "structure": {"cell": {"a": 4.214, "c": 9.942}, "sites": [["Y", "2g", 0, 0.5, 0.2387], ["Rh", "1a", 0, 0, 0], ["Rh", "1b", 0.5, 0.5, 0], ["Rh", "2g", 0, 0.5, 0.6304], ["Zn", "1c", 0.5, 0.5, 0.5], ["Ga", "1d", 0, 0, 0.5], ["Ga", "2g", 0, 0.5, 0.8736]], "relaxed_in": "r²SCAN", "starting_structure": "a calculated one from the Alexandria database"}, "ground_state": {"method": "r²SCAN", "program": "dft", "energy_above_hull_meV_per_atom": 20, "magnetic_order": "none"}, "notes_on_the_results": {"notes": ["By Löwdin's projections, Ga1's p orbital along the axis of Vzz holds 0.81 electrons, and the two across it 0.82 each on average; Ga2's p orbital along the axis of Vzz holds 0.83 electrons, and the two across it 0.79 each on average. These counts move charge from anions to cations, so they compare only between sites with like neighbours, and to about 0.03 electron. In our tests an imbalance of under 0.2 electron followed the gradient poorly.", "At Y, Rh1, Rh2, Rh3 and Zn, a coarser mesh of k-points may change the gradient by up to a quarter, or by 0.04 × 10²¹ V/m² where it is small.", "Where the asymmetry is near 1, Vzz's sign and axis say little."]}, "run_times": {"this_property": ["r²SCAN single point with electric field gradients (10 atoms, 2,250 k-points): 37 s on 16 vCPUs (AMD EPYC).", "r²SCAN single point with electric field gradients (10 atoms, 1,024 k-points): 58 s on 4 vCPUs (AMD EPYC).", "r²SCAN single point (10 atoms, 486 k-points): 37 s on 4 vCPUs (AMD EPYC).", "Together these used 16 vCPU-minutes."]}}